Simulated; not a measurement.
{"formula": "CaNpTiO6", "space_group": "P-31c", "property": "band gap", "method": {"name": "HSE06, without phonons or spin–orbit coupling", "program": "dft", "known_error": "We have no test on such magnets, and in our tests on four magnetic dioxides of actinides HSE06 missed the measured gap by 0.3 eV on average."}, "notes": ["The least direct gap is taken within one spin.", "HSE06's band edges were sought on its k-mesh, at points where the ground state's bands lie at or near their edges, and where its own levels pointed to a narrower gap. So a place that symmetry doesn't fix is usually taken from those bands, and is only rough.", "Spin–orbit coupling, which is left out, splits a partly filled f shell, and may change this gap markedly.", "Coordinates of k are in the reciprocal axes of the conventional cell.", "The remaining notes are on the crystal's structure and ground state.", "A partly filled 5f shell has several states in r²SCAN, and a calculation can end in one that is up to 0.1 eV per atom above the lowest, with another gap and another ranking of the magnetic orders.", "The ground state's moments on neptunium are the spins alone, without the orbital moments that spin–orbit coupling brings. The real moments on neptunium, and their order, may be quite different, or they may vanish.", "r²SCAN puts the filled 5f levels of neptunium too high and the empty ones too low, so the real gap may be much wider than r²SCAN's, as it was by 1.5 to 2 eV in our tests of three dioxides.", "r²SCAN can choose the wrong magnetic order, or give one to a crystal that really has none."], "caution": "The crystal's structure or ground state is in some doubt; see the notes after the results.", "values": {"band_gap_eV": 3.6, "gap_type": "indirect", "valence_top_at": "Γ", "conduction_bottom_at": "M", "least_direct_gap_eV": 3.75, "least_direct_gap_at": "near k = (0.25, 0, 0)", "band_gap_with_spin_orbit_eV": null}, "structure": {"cell": {"a": 5.376, "c": 9.767}, "sites": [["Ca", "2b", 0, 0, 0], ["Np", "2c", "1/3", "2/3", 0.25], ["Ti", "2d", "2/3", "1/3", 0.25], ["O", "12i", 0.0125, 0.3712, 0.6419]], "relaxed_in": "r²SCAN", "starting_structure": "a calculated one from the Alexandria database"}, "ground_state": {"method": "r²SCAN", "program": "dft", "energy_above_hull_meV_per_atom": 34, "band_gap_eV": 1.94, "band_gap_with_spin_orbit_eV": 1.71, "magnetic_order": "ferromagnetic", "kind_of_order_is_decided_in_this_method": false}, "notes_on_the_results": {"notes": ["Both edges belong to the majority spin.", "HSE06 with spin–orbit coupling isn't set up here for magnets. The change that the coupling makes in r²SCAN would leave a gap of 3.38 eV, but what it does to this partly filled shell there needn't hold in HSE06.", "The remaining notes are on the crystal's structure and ground state.", "The magnetic order is undecided, since the lowest states are too close to rank with confidence."]}, "run_times": {"this_property": ["HSE06 single point with band energies, 2 runs (18 atoms, 48 k-points, bands at 3 k-points, spin-polarised): 3.8 to 4.3 min each on 16 vCPUs.", "PBEsol+U single point, 2 runs (18 atoms, 12 k-points, spin-polarised): 13 to 14 s each on 4 vCPUs (Intel Xeon).", "PBEsol+U search for the lowest filling of the orbitals (18 atoms, 12 k-points, spin-polarised, light settings): 89 s on 4 vCPUs (Intel Xeon).", "Together these used 2.3 vCPU-hours."]}}